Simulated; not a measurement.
{"formula": "Ca2Pd3O8", "space_group": "C2/m", "property": "relaxed structure and formation energy", "method": {"name": "r²SCAN", "program": "dft", "known_error": "On oxides and halides in our tests, it missed measured formation enthalpies by 0.07 eV per atom and volumes by 1% on average. Its competing phases and elements may have used any of our builds. Put on one zero, their energies agreed within 0.13 meV per atom in nine of ten, but about one magnetic run in fifty ended in another state."}, "notes": ["A learned potential took the relaxation's first steps, and DFT finished it. No distortion of lower symmetry was looked for, except any that an order of spins or orbitals brings, so the crystal may be unstable against one.", "The hull is built from a list of measured and predicted phases of these elements, in the same method. Most of those were relaxed by a learned potential and then loosely by DFT, which in a few left the potential's cell as it was.", "In our tests the cohesive energies of 22 transition metals missed by 0.4 eV per atom on average, and a compound carries its elements' errors in proportion.", "A label such as Pd1 counts that element's sites, in the structure's order.", "The formation energy is relative to fcc Ca, fcc Pd (ferromagnetic in r²SCAN, unlike the real metal; the moments lower that metal by about 10 meV per Pd atom) and O₂ molecules.", "In our tests on compounds of Rh, Ir, Pd, Pt or Au with oxygen or a halogen, the gap in r²SCAN was typically 30 to 50% narrower than HSE06's, which may itself be too wide."], "values": {"formation_energy_eV_per_atom": -1.427, "energy_above_hull_meV_per_atom": 5, "cohesive_energy_eV_per_atom": 4.44, "band_gap_eV": 1.43, "gap_is_direct": false, "least_direct_gap_eV": 1.49, "density_g_per_cm3": 5.29, "volume_Å3_per_atom": 12.73, "magnetic_order": "none", "dimensions_of_bonding": 3, "is_polar": false, "nearest_neighbours_Å": {"Pd–O": 1.97, "Ca–O": 2.27}, "neighbours": {"Ca": "6 O at 2.27 to 2.45 Å [CaO₆ trigonal prism]", "Pd1": "6 O (4 at 2.01 and 2 at 2.02 Å) [PdO₆ octahedron, angles 83 to 97°]", "Pd2": "6 O (2 at 1.97, 2 at 2.00 and 2 at 2.05 Å) [PdO₆ octahedron, angles 80 to 99°]", "O1": "3 Pd (1 at 2.02 and 2 at 2.05 Å) and 1 Ca at 2.45 Å", "O2": "2 Pd at 1.97 Å (100° apart) and 1 Ca at 2.29 Å", "O3": "2 Pd at 2.00 and 2.01 Å (98° apart) and 2 Ca at 2.27 and 2.43 Å"}, "shortest_distances_of_other_pairs_Å": {"Pd–Pd": 3.02, "Ca–Pd": 3.37, "Ca–Ca": 3.63}, "lowest_mixture_of_other_formulas": [{"formula": "CaPdO3", "space_group": "P2_1/m", "share_of_atoms": 0.577, "formation_energy_eV_per_atom": -1.692, "structure_is_by_analogy": true}, {"formula": "CaPd3O6", "space_group": "Cmmm", "share_of_atoms": 0.385, "formation_energy_eV_per_atom": -1.16, "structure_is_from": "OQMD"}, {"formula": "O2", "space_group": "C2/m", "share_of_atoms": 0.038, "formation_energy_eV_per_atom": -0.028, "structure_is_from": "the Materials Project"}], "energy_above_that_mixture_meV_per_atom": -4}, "structure": {"cell": {"a": 11.07, "b": 6.129, "c": 5.191, "beta": 109.93}, "sites": [["Ca", "4i", 0.2791, 0, 0.8422], ["Pd", "2a", 0, 0, 0], ["Pd", "4h", 0, 0.2538, 0.5], ["O", "4i", 0.099, 0, 0.4069], ["O", "4i", 0.3964, 0, 0.5549], ["O", "8j", 0.1078, 0.2234, 0.8958]], "relaxed_in": "r²SCAN", "before_relaxation": {"source": "a calculated one from the Open Quantum Materials Database", "space_group": "C2/m", "cell": {"a": 11.091, "b": 6.143, "c": 5.186, "beta": 110.17}, "sites": [["Ca", "4i", 0.2788, 0, 0.8423], ["Pd", "2a", 0, 0, 0], ["Pd", "4h", 0, 0.2543, 0.5], ["O", "4i", 0.1015, 0, 0.4099], ["O", "4i", 0.3928, 0, 0.5494], ["O", "8j", 0.1101, 0.2243, 0.8996]]}}, "notes_on_the_results": {"notes": ["Through its 6 O, Ca shares edges with 2 Ca and 3 Pd, and corners with 7 Pd. Through its 6 O, Pd1 shares edges with 2 Ca and 4 Pd, and corners with 6 Ca. Through its 6 O, Pd2 shares edges with 2 Ca and 4 Pd, and corners with 4 Ca.", "The crystal lies 5 meV per atom above another structure of this formula, one built by analogy with a form of Ca₂Pt₃O₈, in space group R-3m. That structure has a formation energy of −1.432 eV per atom and 12.9 Å³ per atom, and is listed with 13 atoms in its primitive cell. On its own mesh of k-points, that structure's gap is 1.2 eV in r²SCAN.", "The relaxed crystal is itself among the listed phases, one built by analogy.", "No moments survive from a start with parallel spins.", "The band gap is indirect, from a point near k = (1, 0.31, 0) to a point near k = (0, 0.4, 0.49). The least direct gap lies at a point near k = (0, 0.36, 0.49). Here k is in the reciprocal axes of the conventional cell."]}, "run_times": {"relaxation_and_ground_state": ["r²SCAN single point, 2 runs (13 atoms): 13 s (60 k-points, spin-polarised) and 24 s (216 k-points) on 4 vCPUs (AMD EPYC).", "r²SCAN relaxation (13 atoms, 60 k-points, 6 steps): 15 s on 4 vCPUs (AMD EPYC).", "r²SCAN single point with band energies (13 atoms, 60 k-points, bands at 118 k-points): 11 s on 16 vCPUs (AMD EPYC).", "r²SCAN single point with band energies, 2 runs (13 atoms, 60 k-points): 12 s (bands at 38 k-points) and 13 s (bands at 44 k-points) on 4 vCPUs (AMD EPYC).", "Together these used 8.1 vCPU-minutes."]}}